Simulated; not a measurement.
{"formula": "MgZn3Ga", "space_group": "P2_1/m", "property": "optical response and colour of a metal", "method": {"name": "r²SCAN", "program": "dft", "known_error": "In our tests on 21 metals, its reflectance near 633 nm missed the measured one by 4 percentage points in the median, but by 19 to 28 in copper, TiN and AuAl₂, and in an earlier test by 38 in VN."}, "notes": ["The spectrum is that of independent particles, without local fields or spin–orbit coupling. The free electrons' damping isn't calculated, but taken as 0.1 eV. The transitions between bands are smeared by 0.1 eV, and their lifetimes, which would smooth peaks and dips, are left out.", "A reflectance is a flat surface's at normal incidence, and the colour is that of its mirror reflection in daylight. They and ε are means over polarisations. The film is free-standing and has that mean ε, and the sunlight is AM1.5G. The sphere is far smaller than the wavelength, and a value for a range is a mean over photon energy.", "The lowest plasmon is taken as the first energy at which ε₁ rises through zero with an ε₂ under 2, or under 5 if that zero is sharp. The strongest peak of energy loss can lie far higher. Over 8 eV ε₁ often grazes zero, so the plasmon can be many eV wide, and another zero could have counted. Its energy hasn't been tested against measurement."], "caution": "The crystal's structure or ground state is in some doubt; see the notes after the results.", "structure": {"cell": {"a": 5.067, "b": 5.026, "c": 6.605, "beta": 85.38}, "sites": [["Mg", "2e", 0.143, 0.25, 0.3556], ["Zn", "2e", 0.6236, 0.25, 0.5383], ["Zn", "4f", 0.3243, 0.0017, 0.8082], ["Ga", "2e", 0.8559, 0.25, 0.8738]], "relaxed_in": "r²SCAN", "starting_structure": "a calculated one from the Alexandria database"}, "values": {"unscreened_plasma_energy_of_free_electrons_eV": 6.01, "least_unscreened_plasma_energy_over_polarisations_eV": 5.04, "polarisation_of_plasmon_and_onset": "in the direction in which the crystal conducts best", "lowest_plasmon_eV": 12.31, "interband_onset_eV": null, "reflectance_percent": {"450 nm": 79, "550 nm": 76, "633 nm": 73, "650 nm": 74}, "permittivity_at_633_nm": {"ε1": -18, "ε2": 37}, "interband_ε2": {"0.5 eV": 91, "0.75 eV": 84, "1 eV": 73, "1.25 eV": 56, "1.5 eV": 46, "2 eV": 36, "3 eV": 13, "5 eV": 2.4}, "plasmonic_quality_−ε1/ε2_at_633_nm": 0.49, "colour_CIELAB": {"L*": 90, "a*": -1, "b*": -3, "C*": 3}, "sunlight_absorbed_by_an_opaque_piece_percent": 24, "daylight_through_a_10_nm_film_percent": 9, "width_of_hyperbolic_range_eV": 0.0, "absorption_of_a_small_sphere_in_water_um2_per_um3": {"400 to 700 nm": 6.3, "700 to 1350 nm": 2.3}, "mean_interband_ε2_from_800_to_2500_nm": 70}, "ground_state": {"method": "r²SCAN", "program": "dft", "energy_above_hull_meV_per_atom": 70, "magnetic_order": "none"}, "notes_on_the_results": {"notes": ["The free electrons' plasma energy is 6.01 eV (7.3 at 37° from c, 5.4 at 42° from a and 5.0 along b). The plasmon is given for light polarised in the direction in which the crystal conducts best. With the transitions between bands, the lowest plasmon lies at 12.31 eV, where that polarisation's ε₁ rises through zero and ε₂, with the free electrons' part, is 0.48.", "Up to 8 eV, the mean ε₂ of the transitions between bands has a local peak of 95 at 0.6 eV. For light polarised in the direction in which the crystal conducts best, the ε₂ of the transitions between bands is already over 1 at 0.3 eV, the lowest energy that is looked at, so no onset is given. A clear window, in which it stays under 1 just above the plasmon, is looked for only where the plasmon lies under 5 eV.", "At 633 nm, by axis, ε is −31 + 27i at 34° from c, −17 + 41i at 39° from a and −6.0 + 43i along b. Depending on the polarisation, the reflectance runs from 67 to 81%, a contrast of 13 points by the unrounded values.", "The absorption of a small sphere of it in water has no strong, clear peak between 0.5 and 5 eV, but rises to 77 μm² per μm³ by 5 eV. The sphere's plasmon needs ε₁ near −3.5 and a small ε₂.", "From 1.04 eV to 1.66 eV, ε₁ is negative for one polarisation and positive for another, and that is the widest of several such stretches. But to count as hyperbolic it has to be larger in size than ε₂ in both, and no such range is 0.05 eV wide. Within that stretch it comes nearest at 1.56 eV, where ε is −43 + 39i at 36° from c and 2.8 + 47i along b.", "The remaining notes are on the crystal's structure and ground state.", "Started from a learned potential's guess instead, DFT relaxes the crystal into another form, with space group P2_1/m and 16.55 Å³ per atom, which is 18 meV per atom lower, and which the energy above the hull doesn't count."]}, "run_times": {"this_property": ["r²SCAN single point with independent-particle optics (10 atoms, 360 k-points, 180-point k-mesh for the optics, 111 bands, k·p interpolation between the k-points): 1.9 min on 4 vCPUs (AMD EPYC)."]}}